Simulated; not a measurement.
{"formula": "Au3Al", "space_group": "C2/m", "property": "plasma frequency and Fermi velocity", "method": {"name": "r²SCAN", "program": "The DFT code and BoltzTraP2 26.3.1", "known_error": "In our tests on 28 metals, its plasma frequencies missed the measured ones by 13% in the median and were mostly too high, most of all in the magnets Fe and FeSn, at 1.7 and 2.6 times the measured."}, "notes": ["BoltzTraP2 interpolated the bands from 2342 irreducible k-points. The sums over the Fermi surface are at 300 K, without spin–orbit coupling. The plasma frequency is Drude's, unscreened. All electrons are taken to have one mean free path λ, which isn't calculated. Correlations that make electrons heavier are left out."], "caution": "The crystal's structure or ground state is in some doubt; see the notes after the results.", "structure": {"cell": {"a": 9.835, "b": 3.333, "c": 4.444, "beta": 111.61}, "sites": [["Au", "2a", 0, 0, 0], ["Au", "4i", 0.2181, 0, 0.7222], ["Al", "2d", 0, 0.5, 0.5]], "relaxed_in": "r²SCAN", "starting_structure": "a calculated one from the Alexandria database"}, "values": {"plasma_frequency_eV": 7.18, "rms_fermi_velocity_1e5_m_per_s": 11.4, "resistivity_times_mean_free_path_1e-16_ohm_m2": 11.5, "lowest_plasma_frequency_eV": 6.34, "highest_plasma_frequency_eV": 7.99, "resistivity_times_mean_free_path_along_best_axis_1e-16_ohm_m2": 9.97, "resistivity_times_mean_free_path_along_worst_axis_1e-16_ohm_m2": 13.9}, "ground_state": {"method": "r²SCAN", "program": "dft", "energy_above_hull_meV_per_atom": 38, "magnetic_order": "none"}, "notes_on_the_results": {"notes": ["The plasma frequency is 7.99 eV at 5° from the normal to the ab plane, 7.11 along b and 6.34 at 5° from a, with a root mean square of 7.18. On their own k-mesh, these sums have 0.25 states per eV and atom at the Fermi level.", "The resistivity times λ is 9.97 × 10⁻¹⁶ Ω m² at 4° from the normal to the ab plane, 11.2 along b and 13.9 at 4° from a, with a harmonic mean of 11.5.", "The remaining notes are on the crystal's structure and ground state.", "Another structure of this formula, one built by analogy with a form of Ag₃Al, in space group R3, lies 9 meV per atom below the crystal."]}, "run_times": {"this_property": ["r²SCAN single point with band energies, 3 runs (4 atoms, 720 k-points): from 11 s (bands at 304 k-points) to 29 s (bands at 320 k-points) on 4 vCPUs, summing to 51 s.", "r²SCAN single point with band energies, 3 runs (4 atoms, 720 k-points): from 9 s (bands at 1,171 k-points) to 18 s (bands at 814 k-points) on 16 vCPUs (Intel Xeon), summing to 44 s.", "BoltzTraP2, band interpolation and Boltzmann transport, 3 runs (4 atoms, 3 bands): from 10 s (304 irreducible k-points) to 28 s (2,342 irreducible k-points) on 4 vCPUs (AMD EPYC), summing to 50 s.", "Together these used 18 vCPU-minutes."]}}